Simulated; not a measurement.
{"formula": "Sc2MgZr", "space_group": "P4/mmm", "property": "surface energy and work function", "of": {"face": "(0 0 1)", "terminations": ["Mg, with Sc at 2.24 Å beneath it as cut", "Sc, with Zr at 2.18 Å beneath it as cut"]}, "method": {"name": "r²SCAN on a slab", "program": "dft", "known_error": "In our r²SCAN tests, work functions were 0.2 eV too low on average and up to 0.7 (37 faces of 16 crystals), and five elements' mean surface energies within 21% of measurement; compounds' are untested."}, "notes": ["The surface stress is rough: in our test on one face of a metal, it went from 0.8 to 1.9 N/m with the mesh and the thickness.", "The cut breaks 37.2 Sc–Mg (3.23 Å) bonds per nm², for the two new faces together.", "The slab's two sides differ, so its energy and stress are their means, and any pair of numbers is in the order of the terminations.", "The slab is bare and stoichiometric. A learned potential (PET-OMat) chose its cut and starting positions, from which r²SCAN relaxed it, with its middle held. A reconstruction may have been missed, and no other thickness was tried."], "values": {"mean_surface_energy_J_per_m2": 1.01, "work_function_eV": [3.09, 2.85], "mean_tensile_surface_stress_averaged_over_directions_N_per_m": 0.6, "outer_atoms_move_out_from_slab_middle_A": [{"Mg": -0.05}, {"Sc": -0.1}]}, "structure": {"cell": {"a": 3.281, "c": 8.844}, "sites": [["Sc", "2g", 0, 0, 0.2538], ["Mg", "1c", 0.5, 0.5, 0], ["Zr", "1d", 0.5, 0.5, 0.5]], "relaxed_in": "r²SCAN", "starting_structure": "a calculated one from the Open Quantum Materials Database", "slab": {"atoms": 8, "thickness_A": 17.7, "surface_cell": {"a": 3.28, "b": 3.28, "gamma": 90.0}}}, "ground_state": {"method": "r²SCAN", "program": "dft", "energy_above_hull_meV_per_atom": 0, "magnetic_order": "none"}, "run_times": {"this_property": ["The learned potential PET-OMat, first guess at the structure, which DFT may not use (4 atoms): 10 s on 4 vCPUs (AMD EPYC).", "The learned potential PET-OMat, screening and relaxations of candidate slabs, 3 runs (at most 112 atoms): from 35 s (1 face) to 3.1 min (14 faces) on 16 vCPUs (AMD EPYC), summing to 4.2 min.", "r²SCAN relaxation in a fixed cell (8 atoms, 121 k-points, cell with vacuum, 4 steps): 25 s on 4 vCPUs (Intel Xeon).", "r²SCAN relaxation in a fixed cell, 4 runs (cell with vacuum): from 82 s (20 atoms, 44 k-points, 6 steps) to 1.8 min (40 atoms, 22 k-points, 7 steps) on 16 vCPUs (Intel Xeon), summing to 6.4 min.", "r²SCAN single point, 5 runs: from 14 s (4 atoms, 2,312 k-points) to 39 s (8 atoms, 1,122 k-points) on 4 vCPUs (Intel Xeon), summing to 2.4 min.", "r²SCAN single point, 5 runs: from 22 s (20 atoms, 119 k-points, cell with vacuum) to 1.7 min (40 atoms, 51 k-points, cell with vacuum) on 16 vCPUs, summing to 4.8 min.", "Together these used 4.3 vCPU-hours.", "These runs were for 5 cuts of its faces together."]}}